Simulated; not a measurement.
{"formula": "Ba2Eu2Cu2Ti2O11", "space_group": "P4/mmm", "property": "phonon spectrum", "method": {"name": "harmonic phonons by finite displacements in r²SCAN", "program": "Our DFT code for the forces and phonopy 4.13 for the interpolation, with our own scripts for the force constants and sums", "known_error": "In our tests of r²SCAN, 11 of 136 crystals with a measured structure had an imaginary mode, and in 7 crystals whose lowest mode was at 20i to 73i cm⁻¹, VASP's lay within 9 cm⁻¹ of it."}, "notes": ["The force constants are from frozen waves at 8 distinct wavevectors, on a superlattice that is at least 11 Å across.", "The k-mesh stands for a supercell 44 Å across, and not the 48 or more that we aim at in a metal, to keep within our limits on one calculation's memory and time.", "Its magnetic state has less symmetry than its space group, as has any distortion that comes with it, which can split modes, and where it makes two kinds of one named point, the softer is listed.", "The electrons are smeared by 0.15 eV, which weakens any anomaly that comes from the Fermi surface.", "The zone's boundary is listed only where a wave doubles the cell.", "The k-points can move a metal's low modes far: in our tests a denser mesh raised one by half in one metal, and made a large imaginary one real in another.", "The dispersion's lines are in the reciprocal axes of the conventional cell, and run from Γ up to the wave that doubles the primitive cell. A point with * is interpolated, which is least sure for the lowest branches, and can make a real mode imaginary.", "A negative frequency is an imaginary one.", "The remaining notes are on the crystal's structure and ground state.", "r²SCAN can make the volume of a compound of divalent Eu 5% too small. It also binds trivalent Eu too weakly, by about 0.6 eV for each Eu atom beyond its usual error, in our test against measurement. r²SCAN binds monovalent Cu in oxides too weakly against divalent Cu and the metal, by about 0.1 eV for each Cu atom in our test against measurement. So it makes Cu₂O unstable against CuO and Cu, though the real one is stable.", "r²SCAN can give a metal moments that are too large, or that the real one lacks, and can choose the wrong order."], "caution": "Some of these results are doubtful; see the notes after them.", "structure": {"cell": {"a": 3.893, "c": 15.688}, "sites": [["Ba", "2g", 0, 0, 0.264], ["Eu", "1a", 0, 0, 0], ["Eu", "1b", 0, 0, 0.5], ["Cu", "2h", 0.5, 0.5, 0.3928], ["Ti", "2h", 0.5, 0.5, 0.1257], ["O", "1c", 0.5, 0.5, 0], ["O", "2h", 0.5, 0.5, 0.245], ["O", "4i", 0, 0.5, 0.115], ["O", "4i", 0, 0.5, 0.4058]], "relaxed_in": "r²SCAN", "starting_structure": "a calculated one from the Materials Project"}, "values": {"has_imaginary_modes": true, "most_imaginary_frequency_cm-1": -140, "most_imaginary_at": "A", "highest_frequency_cm-1": 842, "optical_frequencies_at_gamma_cm-1": [-34, -34, 64, 64, 67, 67, 85, 99, 99, 104, 118, 132, 132, 135, 135, 136, 150, 159, 164, 164, 170, 170, 179, 179, 213, 213, 214, 214, 250, 274, 274, 280, 288, 300, 300, 302, 337, 337, 341, 341, 392, 445, 479, 524, 524, 529, 529, 544, 544, 549, 567, 567, 626, 713], "frequencies_at_zone_boundary_cm-1": {"A": [-140, -140, -135, -112, 74, 76, 76, 85, 94, 111, 111, 120, 120, 123, 127, 137, 139, 139, 180, 194, 194, 218, 229, 229, 244, 270, 270, 278, 278, 284, 284, 304, 304, 343, 355, 355, 378, 380, 400, 421, 421, 422, 422, 426, 439, 442, 453, 456, 456, 471, 503, 539, 550, 556, 556, 815, 842], "M": [-140, -140, -135, -112, 73, 76, 76, 86, 93, 109, 109, 120, 120, 123, 127, 137, 139, 139, 180, 189, 189, 218, 244, 248, 248, 253, 253, 276, 276, 287, 287, 307, 307, 343, 355, 355, 378, 380, 399, 421, 421, 422, 422, 428, 437, 439, 456, 456, 460, 471, 500, 539, 550, 555, 558, 815, 842], "R": [-105, 60, 64, 81, 87, 88, 89, 90, 96, 109, 112, 119, 128, 152, 153, 155, 164, 172, 174, 187, 189, 222, 224, 228, 244, 253, 256, 257, 266, 294, 295, 298, 308, 309, 320, 322, 325, 325, 330, 352, 383, 386, 389, 417, 419, 458, 483, 491, 503, 509, 511, 517, 546, 551, 559, 760, 792], "X": [-104, 60, 64, 79, 87, 88, 88, 91, 103, 108, 110, 112, 135, 152, 152, 153, 163, 173, 176, 184, 191, 208, 225, 244, 250, 250, 256, 261, 261, 290, 294, 295, 298, 313, 320, 322, 323, 330, 342, 345, 384, 385, 392, 415, 419, 460, 482, 491, 502, 509, 511, 517, 546, 551, 559, 760, 792], "Z": [-33, -33, 34, 34, 36, 36, 52, 54, 80, 80, 97, 97, 106, 122, 133, 133, 134, 134, 136, 156, 161, 165, 165, 168, 168, 179, 179, 210, 214, 214, 214, 249, 274, 274, 280, 300, 300, 301, 320, 337, 337, 341, 341, 363, 448, 478, 524, 524, 529, 529, 544, 544, 546, 567, 567, 627, 713]}, "dispersion_cm-1": {"(ζ, 0, 0)": {"ζ = 0": [-34, -34, 0, 0, 0, 65, 65, 67, 67, 85, 99, 99, 104, 118, 132, 132, 135, 135, 135, 150, 159, 164, 164, 170, 170, 179, 179, 213, 213, 214, 214, 250, 274, 274, 280, 288, 300, 300, 302, 337, 337, 341, 341, 393, 445, 479, 524, 524, 529, 529, 544, 544, 549, 567, 567, 626, 713], "ζ = 1/4*": [58, 59, 70, 71, 76, 82, 87, 91, 93, 102, 110, 115, 117, 139, 147, 153, 157, 161, 163, 175, 187, 192, 196, 199, 207, 218, 236, 237, 242, 256, 265, 275, 287, 304, 310, 319, 330, 334, 337, 339, 343, 386, 389, 399, 434, 457, 469, 477, 518, 525, 530, 537, 562, 566, 571, 693, 753], "ζ = 1/2": [-104, 60, 64, 79, 87, 88, 88, 91, 103, 108, 110, 112, 135, 152, 152, 153, 163, 173, 176, 184, 191, 208, 225, 244, 250, 250, 256, 261, 261, 290, 294, 295, 298, 313, 320, 322, 323, 330, 342, 345, 384, 385, 392, 415, 419, 460, 482, 491, 502, 509, 511, 517, 546, 551, 559, 760, 792]}, "(ζ, ζ, 0)": {"ζ = 0": [-34, -34, 0, 0, 0, 65, 65, 67, 67, 85, 99, 99, 104, 118, 132, 132, 135, 135, 135, 150, 159, 164, 164, 170, 170, 179, 179, 213, 213, 214, 214, 250, 274, 274, 280, 288, 300, 300, 302, 337, 337, 341, 341, 393, 445, 479, 524, 524, 529, 529, 544, 544, 549, 567, 567, 626, 713], "ζ = 1/4": [-33, 65, 70, 74, 85, 90, 91, 92, 97, 98, 101, 109, 115, 115, 128, 132, 149, 156, 157, 184, 200, 209, 221, 225, 234, 238, 254, 260, 274, 291, 294, 295, 296, 305, 317, 330, 335, 350, 351, 356, 376, 392, 426, 431, 437, 441, 442, 450, 495, 517, 533, 543, 563, 564, 571, 772, 802], "ζ = 1/2": [-140, -140, -135, -112, 73, 76, 76, 86, 93, 109, 109, 120, 120, 123, 127, 137, 139, 139, 180, 189, 189, 218, 244, 248, 248, 253, 253, 276, 276, 287, 287, 307, 307, 343, 355, 355, 378, 380, 399, 421, 421, 422, 422, 428, 437, 439, 456, 456, 460, 471, 500, 539, 550, 555, 558, 815, 842]}, "(0, 0, ζ)": {"ζ = 0": [-34, -34, 0, 0, 0, 65, 65, 67, 67, 85, 99, 99, 104, 118, 132, 132, 135, 135, 135, 150, 159, 164, 164, 170, 170, 179, 179, 213, 213, 214, 214, 250, 274, 274, 280, 288, 300, 300, 302, 337, 337, 341, 341, 393, 445, 479, 524, 524, 529, 529, 544, 544, 549, 567, 567, 626, 713], "ζ = 1/4*": [-34, -34, 17, 17, 27, 52, 52, 75, 76, 76, 98, 98, 105, 120, 132, 132, 135, 135, 136, 153, 160, 164, 164, 169, 169, 179, 179, 212, 214, 214, 214, 250, 274, 274, 280, 300, 300, 301, 302, 337, 337, 341, 341, 380, 447, 478, 524, 524, 529, 529, 544, 544, 548, 567, 567, 626, 713], "ζ = 1/2": [-33, -33, 34, 34, 36, 36, 52, 54, 80, 80, 97, 97, 106, 122, 133, 133, 134, 134, 136, 156, 161, 165, 165, 168, 168, 179, 179, 210, 214, 214, 214, 249, 274, 274, 280, 300, 300, 301, 320, 337, 337, 341, 341, 363, 448, 478, 524, 524, 529, 529, 544, 544, 546, 567, 567, 627, 713]}}, "density_of_states": {"bin_width_cm-1": 50, "percent_of_modes": [1, 13, 13, 9, 10, 9, 11, 7, 6, 6, 6, 5, 0, 0, 1, 1, 1], "percent_imaginary": 2.0}, "mean_frequency_cm-1": null, "zero_point_energy_meV_per_atom": null, "vibrational_entropy_J_per_K_mol_atoms": null, "isochoric_heat_capacity_J_per_K_mol_atoms": null}, "ground_state": {"method": "r²SCAN", "program": "our DFT code", "energy_above_hull_meV_per_atom": 10, "magnetic_order": "antiferromagnetic"}, "notes_on_the_results": {"notes": ["The imaginary modes weren't calculated again with more k-points, although too few can make one where the bands are steep.", "There are imaginary modes at 8 of the 8 wavevectors that were calculated. The lowest calculated mode is 140i cm⁻¹ at A. It has 94% of its kinetic energy on O. O moves furthest. So in r²SCAN the crystal would distort at 0 K, but that functional can invent such a mode in a magnetic metal. In our test it gave a stable ferromagnet (hcp Co) a mode of about 250i cm⁻¹ in two codes, where PBEsol has a real one at 266 cm⁻¹.", "The sums over the modes don't count as values, since they need every mode to be real. With every imaginary mode, which is 2.0% of all, taken as a real one of the same size, the sums over the zone give a mean frequency of 289 cm⁻¹, a zero-point energy of 53.8 meV per atom, and at 298 K an entropy of 24.5 and a heat capacity of 20.7 J/(K·mol of atoms). The lowest gap in the spectrum runs from 579 to 626 cm⁻¹.", "It's calculated as a metal, without LO–TO splitting, so if the real crystal has a gap, the top of each band of modes may be too low.", "The forces are those of its calculated antiferromagnetic order at 0 K.", "The remaining notes are on the crystal's structure and ground state.", "Its Eu has a moment of about 6 μB, which marks it as trivalent, or nearly so. The real trivalent ion has no moment in its ground state, since its orbital moment, which is left out here, cancels its spin. r²SCAN also puts its one empty majority-spin 4f level at or just above the Fermi level, which closes any real gap or makes it far too narrow.", "r²SCAN puts europium's filled 4f states too high, which often closes a gap. In that functional the crystal's electrons nearly fill whole bands, so the real one may well be a semiconductor."]}, "run_times": {"this_property": ["Our DFT code, r²SCAN single point, 116 runs (spin-polarised): from 72 s (38 atoms, 128 k-points) to 17 min (76 atoms, 64 k-points) on 16 vCPUs, summing to 12 h.", "phonopy, phonon spectrum and thermal properties from given force constants (19 atoms): 2 s on 4 vCPUs (AMD EPYC).", "phonopy, phonon density of states from given force constants (19 atoms): 1 s on 4 vCPUs (AMD EPYC).", "phonopy, phonon dispersion from given force constants (19 atoms): 2 s on 4 vCPUs (AMD EPYC).", "Together these used 189 vCPU-hours."]}}